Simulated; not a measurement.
{"formula": "Ni", "space_group": "Fm-3m", "property": "sound speeds, the Debye temperature, and rough estimates of the thermal conductivity", "method": {"name": "Christoffel's equation for sound, starting from the crystal as relaxed in revPBE", "program": "dft", "run_in": "revPBE", "by_quantity": ["Debye temperature, longitudinal speed of sound, transverse speed of sound: revPBE, from the elastic constants"], "in_general": "The elastic constants, from strained cells in the ground state's own method, give the speeds and the Debye temperature. Cahill's model gives the conductivity of a glass, and Slack's formula a rough one for the crystal, with no scattering calculated and the anharmonicity guessed from Poisson's ratio. In our test on 51 measured crystals, with r²SCAN's elastic constants, Slack's was typically off by a factor of 2.6, either way. The ground state's own program gives the stresses. Our own scripts fit the elastic constants to them, and apply the published formulas."}, "structure": {"cell": {"a": 3.543}, "sites": [["Ni", "4a", 0, 0, 0]], "relaxed_in": "revPBE", "starting_structure": "a measured one from the Crystallography Open Database"}, "values": {"longitudinal_sound_speed_of_a_polycrystal_in_km/s": 5.92, "shear_sound_speed_of_a_polycrystal_in_km/s": 3.23, "Debye_mean_of_the_sound_speeds_in_km/s": 3.57, "highest_sound_speed_in_any_direction_in_km/s": 6.33, "lowest_sound_speed_in_any_direction_in_km/s": 2.56, "acoustic_impedance_of_a_polycrystal_in_MRayl": 51.9, "Debye_temperature_from_the_elastic_constants_in_K": 476, "least_lattice_thermal_conductivity_at_300_K_by_Cahill's_model_in_W/(m_K)": 1.17, "lattice_thermal_conductivity_at_300_K_by_Slack's_formula_in_W/(m_K)": null}, "notes_on_the_results": {"notes": ["Sound, from the elastic constants by the DFT code's revPBE: in a polycrystal 5.92 km/s lengthwise and 3.23 in shear, from a bulk modulus of 185 GPa, a shear modulus of 91.5 GPa and a density of 8.76 g/cm³. Its acoustic impedance is 51.9 MRayl.", "The three waves' speeds in km/s are 5.46, 3.78 and 3.78 along a. Over all directions they range from 2.56 to 6.33.", "Debye temperature: 476 K, from a mean speed of 3.57 km/s, which is over the single crystal's directions and weights the slowest waves most.", "Cahill's model gives 1.17 W/(m K) at 300 K for the conductivity that its lattice would have as a glass, which is roughly the least that it could have.", "In revPBE it is a metal, whose electrons carry and scatter heat, so Slack's estimate is left out."]}, "run_times": {"this_calculation": ["revPBE relaxation in a fixed cell for the elastic constants, 2 runs (1 atom, 32×32×32 k-mesh, spin-polarised, 1 step): 18 to 31 s each on 16 vCPUs.", "revPBE relaxation in a fixed cell for the elastic constants (1 atom, 32×32×32 k-mesh, spin-polarised, 1 step): 6 s on 4 vCPUs (AMD EPYC).", "Together these used 13 vCPU-minutes."]}}